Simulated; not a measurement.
{"formula": "Li2RuTeO6", "space_group": "Pnn2", "property": "magnetic ground state among collinear orders", "method": {"name": "r²SCAN", "program": "dft", "known_error": "On insulators without a U in our tests, it told rightly whether a magnet has a net moment or is an antiferromagnet in 124 of 135, missed measured ordered moments by 0.4 μB on average, and gave an order to 9 of 22 that really have none. Its competing phases and elements may have used any of our builds. Put on one zero, their energies agreed within 0.13 meV per atom in nine of ten, but about one magnetic run in fifty ended in another state."}, "notes": ["The moments are spins alone, and a site's is that within a sphere whose radius is about 0.4 of its atom's shortest bond. That holds only a third to three quarters of a 4d or 5d ion's spin.", "A label such as O1 counts that element's sites, in the structure's order.", "The values with spin–orbit coupling rest on a further run, with no atom moved and the spins started along c. All the others leave it out.", "The magnetic orders were compared without spin–orbit coupling, which is strong on Ru, and can change which is lowest."], "caution": "Some of these results are doubtful; see the notes after them.", "structure": {"cell": {"a": 4.838, "b": 5.17, "c": 8.36}, "sites": [["Li", "2a", 0, 0, 0], ["Li", "2b", 0, 0.5, 0.3937], ["Ru", "2a", 0, 0, 0.6018], ["Te", "2b", 0, 0.5, 0.7886], ["O", "4c", 0.204, 0.3337, 0.6131], ["O", "4c", 0.2062, 0.8232, 0.7758], ["O", "4c", 0.2458, 0.3386, 0.9423]], "relaxed_in": "r²SCAN", "starting_structure": "a calculated one from the Open Quantum Materials Database"}, "values": {"magnetic_order": "ferromagnetic", "kind_of_order_is_decided_in_this_method": false, "net_moment_μB_per_formula_unit": 2.0, "magnetisation_T": 0.22, "site_moments_μB": {"Ru": 1.13, "O1": [0.13, 0.02], "O2": 0.05, "O3": [0.1, 0.05]}, "with_spin_orbit": {"sizes_of_spin_moments_μB": {"Ru": 1.13}, "net_spin_moment_μB_per_formula_unit": 1.99}, "without_it_on_the_same_k_points": {"sizes_of_spin_moments_μB": {"Ru": 1.13}, "net_spin_moment_μB_per_formula_unit": 2.0}, "list_of_orders_from_another_structure_or_filling": [{"order": "spins opposed in all of the Ru–Ru pairs at 4.83 Å, all at 5.16 Å and half at 5.47 Å", "energy_meV_per_magnetic_atom": -1.0}, {"order": "parallel spins", "energy_meV_per_magnetic_atom": 0}, {"order": "spins opposed in none of the Ru–Ru pairs at 4.83 Å, all at 5.16 Å and half at 5.47 Å", "energy_meV_per_magnetic_atom": 2.1}, {"order": "spins opposed in all of the Ru–Ru pairs at 4.83 Å, half at 5.16 Å and half at 5.47 Å", "energy_meV_per_magnetic_atom": 10.9}]}, "ground_state": {"method": "r²SCAN", "program": "dft", "energy_above_hull_meV_per_atom": 19}, "notes_on_the_results": {"notes": ["By their coarse meshes of k-points, the list's energies can be several meV off.", "The runs in the list of orders had another structure, spin state or filling of the orbitals than the ground state, so their energies don't measure the coupling of its spins.", "The magnetic order is undecided, since an order that lay near or below parallel spins in rougher runs has no final run on this structure. The values are for the lowest that has one.", "This is the lowest state found from ten collinear starts. The list's distances and energies, per Ru, are from rougher runs with fewer k-points, on the structure to which parallel spins first relaxed. With the two compared states relaxed and with the full k-points, the best other state (spins opposed in none of the pairs at 4.83 Å, none at 5.16 Å and all at 5.47 Å) lies 5.4 meV per Ru higher. The list leaves out further states, from +6.3 up. In the list, the state at 0 is a metal.", "Parallel spins gain 27 meV per Ru by a distortion that changes the crystal's symmetry, to which an opposed order led.", "A distortion to a lower symmetry strains the crystal by up to 0.8% and shifts atoms by up to 0.06 Å, which is averaged out in the structure that is given. Before that averaging, Ru has 6 O at 1.95 to 2.03 Å.", "Another order, which lay 1.0 meV per Ru below parallel spins in the rougher runs, has no final run on this state's structure. So their lead may be smaller.", "Without a U, the gap in r²SCAN of a compound with moments on an open d shell can be several times too narrow."]}}